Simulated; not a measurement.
{"formula": "Pt2Te3S", "space_group": "C2/m", "property": "optical response and colour of a metal", "method": {"name": "r²SCAN+rVV10", "program": "dft", "known_error": "In our tests on 21 metals, its reflectance near 633 nm missed the measured one by 4 percentage points in the median, but by 19 to 28 in copper, TiN and AuAl₂, and in an earlier test by 38 in VN."}, "notes": ["The spectrum is that of independent particles, without local fields or spin–orbit coupling. The free electrons' damping isn't calculated, but taken as 0.1 eV. The transitions between bands are smeared by 0.1 eV, and their lifetimes, which would smooth peaks and dips, are left out.", "A reflectance is a flat surface's at normal incidence, and the colour is that of its mirror reflection in daylight. They and ε are means over polarisations. The film is free-standing and has that mean ε, and the sunlight is AM1.5G. The sphere is far smaller than the wavelength, and a value for a range is a mean over photon energy.", "Local fields would change ε most for light polarised perpendicular to its layers.", "The lowest plasmon is taken as the first energy at which ε₁ rises through zero with an ε₂ under 2, or under 5 if that zero is sharp. The strongest peak of energy loss can lie far higher. Over 8 eV ε₁ often grazes zero, so the plasmon can be many eV wide, and another zero could have counted. Its energy hasn't been tested against measurement."], "values": {"unscreened_plasma_energy_of_free_electrons_eV": 1.69, "least_unscreened_plasma_energy_over_polarisations_eV": 1.42, "polarisation_of_plasmon_and_onset": "in the direction in which the crystal conducts best", "lowest_plasmon_eV": 19.19, "interband_onset_eV": null, "reflectance_percent": {"450 nm": 48, "550 nm": 49, "633 nm": 48, "650 nm": 48}, "permittivity_at_633_nm": {"ε1": 10, "ε2": 20}, "interband_ε2": {"0.5 eV": 4.7, "0.75 eV": 11, "1 eV": 11, "1.25 eV": 16, "1.5 eV": 19, "2 eV": 20, "3 eV": 12, "5 eV": 5.6}, "colour_CIELAB": {"L*": 75, "a*": -1, "b*": 0, "C*": 1}, "sunlight_absorbed_by_an_opaque_piece_percent": 53, "daylight_through_a_10_nm_film_percent": 22, "width_of_hyperbolic_range_eV": 0.0, "absorption_of_a_small_sphere_in_water_um2_per_um3": {"400 to 700 nm": 14, "700 to 1350 nm": 3.5}, "mean_interband_ε2_from_800_to_2500_nm": 13}, "structure": {"cell": {"a": 16.14, "b": 3.861, "c": 13.281, "beta": 130.89}, "sites": [["Pt", "4i", 0.2406, 0, 0.1218], ["Pt", "4i", 0.2598, 0, 0.6356], ["Te", "4i", 0.1156, 0, 0.1879], ["Te", "4i", 0.3646, 0, 0.5425], ["Te", "4i", 0.3669, 0, 0.0577], ["S", "4i", 0.1666, 0, 0.723]], "relaxed_in": "r²SCAN+rVV10", "starting_structure": "a calculated one from the Alexandria database"}, "ground_state": {"method": "r²SCAN+rVV10", "program": "dft", "energy_above_hull_meV_per_atom": 69, "magnetic_order": "none"}, "notes_on_the_results": {"notes": ["The free electrons' plasma energy is 1.69 eV (1.8 along b, 1.8 at 22° from c and 1.4 at 63° from a). The plasmon is given for light polarised in the direction in which the crystal conducts best. That polarisation's ε₁ first rises through zero at 0.34 eV, but with an ε₂ of 9.6 that is too damped to count as a plasmon. The lowest zero that is sharp, or has little loss, is the plasmon at 19.19 eV.", "Up to 8 eV, the mean ε₂ of the transitions between bands has local peaks of 20 at 2.0 eV and 9.9 at 5.6 eV. For light polarised in the direction in which the crystal conducts best, the ε₂ of the transitions between bands is already over 1 at 0.3 eV, the lowest energy that is looked at, so no onset is given. A clear window, in which it stays under 1 just above the plasmon, is looked for only where the plasmon lies under 5 eV.", "At 633 nm, by axis, ε is 7.0 + 13i perpendicular to the bc plane, 10 + 27i along b and 14 + 21i along c. Depending on the polarisation, the reflectance runs from 41 to 54%, a contrast of 13 points.", "Between 0.5 and 5 eV, a small sphere of it in water absorbs with its most prominent peak at 4.12 eV, where its cross-section for each volume is 59 μm² per μm³ and ε is −1.2 + 5.1i for the polarisation that absorbs most. The sphere's plasmon needs ε₁ near −3.5 and a small ε₂.", "From 2.57 eV to 4.29 eV, ε₁ is negative for one polarisation and positive for another, and that is the widest of several such stretches. But to count as hyperbolic it has to be larger in size than ε₂ in both, and no such range is 0.05 eV wide. Within that stretch it comes nearest at 3.91 eV, where ε is −2.1 + 6.4i along b and 1.7 + 5.0i perpendicular to the bc plane.", "The remaining notes are on the crystal's structure and ground state.", "Spin–orbit coupling takes the ground state's density of states at the Fermi level from 0.20 to 0.25 per eV per atom."]}, "run_times": {"this_property": ["r²SCAN+rVV10 single point with independent-particle optics (12 atoms, 216 k-points, 106 empty bands): 41 min on 16 vCPUs (AMD EPYC)."]}}